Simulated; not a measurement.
{"formula": "C9H13EuN4O9", "space_group": "P-1", "property": "magnetic moments under pressure", "method": {"name": "r²SCAN+rVV10, from cells of slightly less and more volume with the shape and atoms relaxed, at 0 K", "program": "dft", "known_error": "In our tests of r²SCAN on three strongly magnetic metals, the net moment's fall with pressure was within 12% of the measured one in two of them, but three times too small in YFe₂, and in 29 crystals whose d ln m/d ln V was 1 or more, another meta-GGA found no magnetic order in half, and typically differed by a factor of two in the rest."}, "notes": ["Its molecules, chains or layers are only weakly bound to one another, so the modulus, and any slope per GPa, is rough.", "The remaining notes are on the crystal's structure and ground state.", "r²SCAN can make the volume of a compound of divalent Eu 5% too small. It also binds trivalent Eu too weakly, by about 0.6 eV for each Eu atom beyond its usual error, in our test against measurement."], "caution": "The crystal's structure or ground state is in some doubt; see the notes after the results.", "structure": {"cell": {"a": 7.798, "b": 9.658, "c": 10.328, "alpha": 117.95, "beta": 106.82, "gamma": 94.99}, "sites": [["Eu", "2i", 0.215, 0.2074, 0.3083], ["C", "2i", 0.0087, 0.5846, 0.2715], ["C", "2i", 0.0187, 0.1941, 0.9522], ["C", "2i", 0.0504, 0.7022, 0.2352], ["C", "2i", 0.0632, 0.3131, 0.905], ["C", "2i", 0.1379, 0.5956, 0.4164], ["C", "2i", 0.1495, 0.5447, 0.8281], ["C", "2i", 0.2207, 0.4425, 0.0048], ["C", "2i", 0.2666, 0.5577, 0.9664], ["C", "2i", 0.4322, 0.6917, 0.0735], ["O", "2i", 0.0747, 0.1197, 0.4471], ["O", "2i", 0.1244, 0.8702, 0.8244], ["O", "2i", 0.1341, 0.9146, 0.1294], ["O", "2i", 0.1378, 0.2108, 0.0741], ["O", "2i", 0.1569, 0.4666, 0.4136], ["O", "2i", 0.2213, 0.7372, 0.535], ["O", "2i", 0.4416, 0.0829, 0.4067], ["O", "2i", 0.4442, 0.3856, 0.5771], ["O", "2i", 0.4966, 0.2759, 0.2595], ["N", "2i", 0.3287, 0.1446, 0.7212], ["N", "2i", 0.3422, 0.1048, 0.8283], ["N", "2i", 0.4695, 0.272, 0.7792], ["N", "2i", 0.4903, 0.2047, 0.9586], ["H", "2i", 0.0385, 0.8491, 0.5415], ["H", "2i", 0.1473, 0.1191, 0.5423], ["H", "2i", 0.1551, 0.9093, 0.936], ["H", "2i", 0.1719, 0.8043, 0.3147], ["H", "2i", 0.1778, 0.6361, 0.7988], ["H", "2i", 0.2045, 0.9532, 0.8203], ["H", "2i", 0.3078, 0.4525, 0.1131], ["H", "2i", 0.4285, 0.9684, 0.3417], ["H", "2i", 0.3858, 0.7322, 0.6769], ["H", "2i", 0.4469, 0.5006, 0.6331], ["H", "2i", 0.4606, 0.3482, 0.6535], ["H", "2i", 0.4285, 0.8628, 0.5604], ["H", "2i", 0.4954, 0.2394, 0.1523]], "relaxed_in": "r²SCAN+rVV10", "starting_structure": "a measured one from the Crystallography Open Database"}, "values": {"log_moment_slope_with_log_volume": 0.17, "hydrostatic_bulk_modulus_GPa": 29.3}, "ground_state": {"method": "r²SCAN+rVV10", "program": "dft", "energy_above_hull_meV_per_atom": 157, "magnetic_order": "ferromagnetic", "kind_of_order_is_decided_in_this_method": false}, "notes_on_the_results": {"notes": ["With 2% less and more volume (steps of 0.02 in ln V), and the shape and atoms relaxed, in the same magnetic order, the pressure changes by +0.63 and −0.54 GPa, which is a bulk modulus of 29.3 GPa. Each 1% of volume changes a by 0.50%, b by 0.22% and c by 0.25%, and the angles too.", "The integral of the spin density's size, which is 0.18 μB per atom, changes by −0.34% when squeezed and by +0.34% when stretched, so d ln m/d ln V is 0.17. The net moment changes by +0.004 and −0.005 μB per formula unit.", "The remaining notes are on the crystal's structure and ground state.", "Its Eu has a moment of about 6 μB, which marks it as trivalent, or nearly so. The real trivalent ion has no moment in its ground state, since its orbital moment, which is left out here, cancels its spin. r²SCAN+rVV10 also puts its one empty majority-spin 4f level at or just above the Fermi level, which closes any real gap or makes it far too narrow.", "The magnetic order is undecided, since the lowest states are too close to rank with confidence.", "The ground state's Fermi level lies about 0.1 eV below a gap of about 3.1 eV, with 2 holes between them for every 72 atoms. A functional without exact exchange, or a high symmetry, can spread out a carrier that the real crystal traps. r²SCAN puts europium's filled 4f states too high, which often closes a gap, and then makes its magnetic order unreliable. In that functional the crystal's electrons nearly fill whole bands, so the real one may well be a semiconductor.", "r²SCAN+rVV10 can choose the wrong magnetic order in a metal."]}, "run_times": {"this_property": ["r²SCAN+rVV10 relaxation in a fixed cell, 9 runs (72 atoms, 175 k-points, spin-polarised): from 4.0 min (1 step) to 12 min (9 steps) on 16 vCPUs, summing to 67 min."]}}